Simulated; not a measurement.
{"formula": "La6As3TeS2", "space_group": "C2/m", "property": "Bader charges", "method": {"name": "r²SCAN+rVV10, with Bader's analysis of the density", "program": "our DFT code", "known_error": "In our tests on over 100 crystals, our DFT code's and VASP's mean charges of an element differed by 0.01 e in the median, and by about 0.3 e at most, in perchlorates, where our DFT code's match a calculation with all the electrons."}, "notes": ["Sites are numbered by element in the order of the structure's list, and are given only where an element's atoms differ by 0.05 e or more.", "A Bader charge is not an oxidation state: in a salt it's usually smaller, and in an alloy it also counts how the atoms share the space.", "Our own script averages the atoms' charges, and gives any maximum of the density on a bond between two like atoms of a non-metal or metalloid to those atoms.", "Electrons between the atoms, as in an electride, count as an atom's unless the density has a maximum there.", "The values leave out spin–orbit coupling."], "structure": {"cell": {"a": 18.861, "b": 4.328, "c": 8.684, "beta": 103.08}, "sites": [["La", "4i", 0.1672, 0, 0.083], ["La", "4i", 0.1734, 0, 0.5882], ["La", "4i", 0.4982, 0, 0.2324], ["As", "2a", 0, 0, 0], ["As", "4i", 0.3356, 0, 0.6681], ["Te", "2c", 0, 0, 0.5], ["S", "4i", 0.3313, 0, 0.1642]], "relaxed_in": "r²SCAN+rVV10", "starting_structure": "a calculated one from the Alexandria database"}, "values": {"mean_charges_e": {"La": 1.61, "As": -1.78, "Te": -1.35, "S": -1.5}, "charges_of_unlike_sites_e": {"La1": 1.64, "La2": 1.62, "La3": 1.58}, "mean_basin_volumes_Å3": {"La": 23.2, "As": 34.8, "Te": 39.5, "S": 31.0}}, "ground_state": {"method": "r²SCAN+rVV10", "program": "our DFT code", "energy_above_hull_meV_per_atom": 27, "magnetic_order": "none"}, "run_times": {"this_property": ["Our DFT code, r²SCAN+rVV10 single point with Bader charges (12 atoms, 288 k-points): 25 s on 16 vCPUs (AMD EPYC)."]}}